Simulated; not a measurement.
{"formula": "Ag4TeS5", "space_group": "I4/m", "property": "surface energy and work function", "of": {"face": "(1 0 1)", "termination": "half a plane of S, with Ag at 0.46 Å, S at 0.93 Å and Ag at 1.33 Å beneath it as cut"}, "method": {"name": "r²SCAN on a slab", "program": "dft", "known_error": "In our r²SCAN tests, work functions were 0.2 eV too low on average and up to 0.7 (37 faces of 16 crystals), and five elements' mean surface energies within 21% of measurement; compounds' are untested."}, "notes": ["The surface stress is rough: in our test on one face of a metal, it went from 0.8 to 1.9 N/m with the mesh and the thickness.", "The cut leaves half of one plane on each side, and a face that ends in a whole plane can have very different values.", "The cut breaks 18.5 Ag–S (2.64 to 2.84 Å) and 2.3 Te–S (2.64 Å) bonds per nm², for the two new faces together.", "The slab is bare and stoichiometric. A learned potential (PET-OMat) chose its cut and starting positions, from which r²SCAN relaxed it, with its middle held. A reconstruction may have been missed, and no other thickness was tried.", "The values leave out spin–orbit coupling."], "caution": "Some of these results are doubtful; see the notes after them.", "structure": {"cell": {"a": 8.588, "c": 5.276}, "sites": [["Ag", "8h", 0.2035, 0.3986, 0], ["Te", "2a", 0, 0, 0], ["S", "2b", 0, 0, 0.5], ["S", "8h", 0.0832, 0.7061, 0]], "relaxed_in": "r²SCAN", "starting_structure": "a calculated one from the Alexandria database", "slab": {"atoms": 60, "thickness_A": 13.5, "surface_cell": {"a": 8.59, "b": 10.08, "gamma": 90.0}}}, "values": {"surface_energy_J_per_m2": 0.38, "work_function_eV": 5.22, "tensile_surface_stress_averaged_over_directions_N_per_m": 0.2, "outer_atoms_move_out_from_slab_middle_A": {"S": -0.08}}, "ground_state": {"method": "r²SCAN", "program": "dft", "energy_above_hull_meV_per_atom": 56, "magnetic_order": "none"}, "notes_on_the_results": {"notes": ["Relaxing forms new Ag–Ag bonds of 2.85 Å.", "It moves Ag atoms by up to 1.2 Å, so the values are of a face that has rearranged, and may no longer end as it was cut.", "The atoms of so soft a crystal can stay where the learned potential left them, with forces under the limit, so the outer atoms' moves are unsure.", "Another cut of this face gives 0.37 J/m², as the mean of its two sides."]}, "run_times": {"this_property": ["The learned potential PET-OMat, first guess at the structure, which DFT may not use (10 atoms): 10 s on 4 vCPUs (AMD EPYC).", "The learned potential PET-OMat, screening and relaxations of candidate slabs, 3 runs (at most 112 atoms): from 1.9 min (1 face) to 8.6 min (14 faces) on 16 vCPUs (Intel Xeon), summing to 13 min.", "r²SCAN relaxation in a fixed cell, 4 runs (cell with vacuum): from 40 s (30 atoms, 49 k-points, 6 steps) to 1.9 min (60 atoms, 20 k-points, 6 steps) on 16 vCPUs (AMD EPYC), summing to 5.1 min.", "r²SCAN single point, 8 runs: from 14 s (10 atoms, 11×11×11 k-mesh) to 2.3 min (60 atoms, 42 k-points, cell with vacuum) on 16 vCPUs (AMD EPYC), summing to 8.4 min.", "Together these used 7.0 vCPU-hours.", "These runs were for 4 cuts of its faces together."]}}